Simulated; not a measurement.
{"property": "core-level binding energies and their shifts (XPS)", "molecule": "SbEt3", "molecule_name": "triethylantimony", "structure_from": "One conformer of a single free molecule, which r²SCAN+rVV10 in our DFT code relaxed from the learned potential OrbMol's. Some such vapours are largely dimers, and some of these compounds may never have been made.", "series": ["Core levels of compounds of Sb, as free molecules, changing the ligands", "Core levels of the compounds MEt3, as free molecules, changing the central atom M"], "definition": "A binding energy is the energy that takes one electron out of that atom's core shell, with the other electrons relaxed and the nuclei held, as in the main line of an X-ray photoelectron spectrum (XPS). It counts from the vacuum level. A shift is this line less the other, so that a positive one is a higher binding energy. Its initial-state part is the change in the depth of the shell's Kohn–Sham level without a hole, and its final-state part is the rest, which is negative where the hole is better screened. Satellites, multiplets and vibrations are left out.", "method": "Plane-wave PAW DFT in VASP 6.6.1, in r²SCAN, HSE06, RPBE and PBEsol, all on that one structure, with a cutoff of 450 eV, real-space projectors, Gaussian smearing of 0.05 eV and a cube 18 Å wide, with the Coulomb kernel cut off. The PAW files are Sb_d_GW, C and H. Each energy is the difference of two self-consistent total energies, with and without the hole (ΔSCF). The hole is spherical and has no spin, and the rest of the core is frozen. The runs have no spin. The electron leaves the molecule. With a hole the bands' fillings are held, with few or no empty bands, so VASP's warnings of too few bands and of their order are expected. The energy is minimised until a step gains under 3 meV, or for at most 40 steps (twice, if those still gain over 30), in PBEsol from the ground state's orbitals, and then in each other functional from the last one's. That aims at the state which grows out of the ground state, though where the hole pulls an empty level down, electrons can drift into it. Charges are Bader's, from critic2, and count the hole's own. They're only a rough guide to a shift, since a hole makes its atom's basin swell, and the border between two atoms of one element moves easily.", "scale": "The calculation gives only differences, so each functional is made to match one measured line of each element, which no shift depends on: Sb 3d5/2 at 528.2 eV from the Fermi level in antimony (as given by the X-Ray Data Booklet), with HSE06 made to match r²SCAN on SbH3 gas instead; C 1s at 290.84 eV in CH4 gas (as given by Wang and Chong, 2025). ", "known_errors": "Our lab check was on free molecules. r²SCAN missed 90 measured shifts between two gases or two atoms of one by 0.14 eV on average, or 7% of their mean size (HSE06 by 0.16 eV, RPBE by 0.21 eV and PBEsol by 0.17 eV), and by 0.8 at most, and had the right sign in 86 of the 86 of 0.2 eV or more. That met our own marks. It didn't cover all of this molecule's elements. The scale of Sb is set in a metallic crystal, and carries over to other materials less well. On such scales r²SCAN's binding energies of gases were off from measurements by -0.1 to +0.1 eV for Sn, -1.2 to -0.3 eV for Ti, -1.1 to -0.3 eV for Cr, +0.3 to +0.4 eV for Fe and +0.2 to +0.9 eV for Co (at most 0.3%), and no other element was tested. A distance between such a line and another element's has that error too, and shifts between like compounds should be surer. On the molecules by which we chose the PAW files, r²SCAN's shifts differed on average from those of all-electron PySCF, whose whole core relaxes, by 0.01 eV for Sb (0%; 3 molecules; 0.03 eV in the final-state part alone) and 0.05 eV for C (1%; 10 molecules; 0.03 eV in the final-state part alone). A line also depends on its structure: bonds 0.02 Å shorter moved one molecule's Hf 4f by 0.22 eV.", "lines": [{"line": "Sb 3d5/2", "atom": "Sb1", "which_is": "Sb bonded to 3 C", "atoms_like_it_with_itself": 1, "bond_lengths_ang": {"C": [2.18, 2.18, 2.18]}, "binding_energy_eV": {"r²SCAN": 533.93, "HSE06": 533.96, "RPBE": 533.9, "PBEsol": 533.99}, "shifts": [{"from": "free SbH3's Sb bonded to 3 H", "eV": {"r²SCAN": -1.61, "HSE06": -1.58, "RPBE": -1.61, "PBEsol": -1.56}, "initial-state_part_in_r²SCAN_eV": -0.84, "final-state_part_in_r²SCAN_eV": -0.77}], "in_r²SCAN": {"bader_charge_without_and_with_the_hole_e": [1.0, 1.09]}}, {"line": "C 1s", "atom": "C2", "which_is": "C bonded to 3 H and C", "atoms_like_it_with_itself": 3, "bond_lengths_ang": {"H": [1.09, 1.09, 1.09], "C": [1.52]}, "binding_energy_eV": {"r²SCAN": 290.4, "HSE06": 290.4, "RPBE": 290.33, "PBEsol": 290.43}, "shifts": [{"from": "free CH4's C bonded to 4 H", "eV": {"r²SCAN": -0.44, "HSE06": -0.45, "RPBE": -0.51, "PBEsol": -0.41}, "initial-state_part_in_r²SCAN_eV": 0.37, "final-state_part_in_r²SCAN_eV": -0.81}], "in_r²SCAN": {"bader_charge_without_and_with_the_hole_e": [0.0, -1.11]}}, {"line": "C 1s", "atom": "C3", "which_is": "C bonded to 2 H, C and Sb", "atoms_like_it_with_itself": 3, "bond_lengths_ang": {"H": [1.09, 1.09], "C": [1.52], "Sb": [2.18]}, "binding_energy_eV": {"r²SCAN": 289.68, "HSE06": 289.71, "RPBE": 289.63, "PBEsol": 289.81}, "shifts": [{"from": "free CH4's C bonded to 4 H", "eV": {"r²SCAN": -1.16, "HSE06": -1.13, "RPBE": -1.21, "PBEsol": -1.03}, "initial-state_part_in_r²SCAN_eV": 0.46, "final-state_part_in_r²SCAN_eV": -1.62}], "in_r²SCAN": {"bader_charge_without_and_with_the_hole_e": [-0.31, -1.16]}}], "agreement_of_the_functionals": {"shifts_whose_sign_they_agree_on": 3, "shifts_whose_sign_they_disagree_on": 0, "their_mean_span": "0.11 eV, or 10% of the shifts' mean size"}, "structure": {"about": "In Å. The atoms with lines are numbered.", "atoms": ["Sb1 0.00 0.00 0.00", "C2 -0.97 1.33 2.70", "C3 -2.11 -0.52 0.03", "C 0.13 0.43 2.14", "H -1.96 0.88 2.56", "H -0.98 2.31 2.22", "H -0.83 1.49 3.77", "H 0.14 -0.54 2.64", "H 1.11 0.88 2.29", "C -2.40 -1.76 0.87", "H -2.12 -1.61 1.91", "H -3.46 -2.02 0.85", "H -1.85 -2.63 0.50", "H -2.41 -0.68 -1.01", "H -2.66 0.35 0.40", "C 0.85 2.97 -0.29", "C -0.34 2.07 -0.60", "H 1.76 2.62 -0.78", "H 0.67 3.99 -0.62", "H 1.05 3.00 0.78", "H -1.24 2.41 -0.11", "H -0.54 2.05 -1.68"]}, "run_times": ["the ground state of a molecule in VASP, in PBEsol and then RPBE and then r²SCAN and then HSE06 (22 atoms): 694 s on 16 vCPUs (Intel Xeon).", "a core hole of a molecule in VASP, in PBEsol and then RPBE and then r²SCAN and then HSE06, 3 runs (22 atoms): 376 to 605 s each on 16 vCPUs (AMD EPYC, Intel Xeon)."]}